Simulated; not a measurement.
{"formula": "YBi3Ru4O14", "space_group": "R-3m", "property": "band gap", "method": {"name": "HSE06, without phonons or spin–orbit coupling", "program": "dft", "known_error": "In our one test on a magnet of a 4d or 5d metal HSE06's gap was about 2 eV wider than the measured one, and in 44 magnetic insulators of 3d metals it missed by 0.7 eV on average."}, "notes": ["The least direct gap is taken within one spin.", "Spin–orbit coupling, which is left out, may narrow or close this gap.", "In our tests on 266 insulators with bismuth, it took 0.45 eV off the gap in the median, and up to 1.7.", "HSE06 with spin–orbit coupling isn't set up here for magnets.", "Coordinates of k are in the reciprocal axes of the conventional cell.", "The remaining notes are on the crystal's structure and ground state.", "Without a U, r²SCAN can turn an insulating oxide or halide with moments into a metal.", "The magnetic orders were compared without spin–orbit coupling, which is strong on Ru, and can change which is lowest.", "r²SCAN can give a metal moments that are too large, or that the real one lacks, and can choose the wrong order."], "caution": "Some of these results are doubtful; see the notes after them.", "values": {"band_gap_eV": 0.65, "gap_type": "between opposite spins", "valence_top_at": "zone-boundary point k = (0, 0, 1.5)", "conduction_bottom_at": "zone-boundary point k = (0, 0, 1.5)", "least_direct_gap_eV": 1.07, "least_direct_gap_at": "Γ", "band_gap_with_spin_orbit_eV": null}, "structure": {"cell": {"a": 7.245, "c": 17.956}, "sites": [["Y", "3a", 0, 0, 0], ["Bi", "9d", 0.5, 0, 0.5], ["Ru", "3b", 0, 0, 0.5], ["Ru", "9e", 0.5, 0, 0], ["O", "6c", 0, 0, 0.1201], ["O", "18h", 0.1357, 0.8643, 0.4428], ["O", "18h", 0.1377, 0.8623, 0.6934]], "relaxed_in": "r²SCAN", "starting_structure": "a calculated one from the Materials Project"}, "ground_state": {"method": "r²SCAN", "program": "dft", "energy_above_hull_meV_per_atom": 8, "band_gap_eV": 0.0, "band_gap_with_spin_orbit_eV": 0.0, "magnetic_order": "ferrimagnetic", "kind_of_order_is_decided_in_this_method": false}, "notes_on_the_results": {"notes": ["The valence top is in the majority spin, and the conduction bottom in the other.", "HSE06 can hold up moments and open a false gap in a compound of a 4d or 5d metal that is really a metal, as many ruthenates and molybdates are.", "The structure was relaxed as a metal's, since r²SCAN leaves it no gap.", "The remaining notes are on the crystal's structure and ground state.", "The magnetic order is undecided, since the lowest states are too close to rank with confidence.", "A distortion to a lower symmetry shifts atoms by up to 0.02 Å, which is averaged out in the structure that is given."]}, "run_times": {"this_property": ["HSE06 single point with band energies, 2 runs (22 atoms, 60 k-points, bands at 12 k-points, spin-polarised): 3.9 to 4.5 min each on 16 vCPUs (AMD EPYC).", "PBEsol+U single point, 2 runs (22 atoms, 12 k-points, spin-polarised): 12 to 13 s each on 4 vCPUs (Intel Xeon 6975P-C).", "PBEsol+U search for the lowest filling of the orbitals (22 atoms, 12 k-points, spin-polarised, light settings): 87 s on 4 vCPUs (AMD EPYC 9R45).", "Together these used 2.4 vCPU-hours."]}}